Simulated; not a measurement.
{"formula": "NbNi3", "space_group": "Pmmn", "property": "relaxed structure and ground state", "method": {"name": "revPBE", "program": "dft", "in_general": "The crystal is relaxed with density functional theory in a plane-wave PAW code, using revPBE, a GGA functional, with spin. DFT starts from a learned potential's guess (PET-MAD or PET-OMat) where that lies near the starting structure, and from the starting structure too where the guess goes far. A few collinear magnetic orders are tried wherever a moment survives, and the relaxation keeps the starting symmetry unless such an order lowers it. All this is at 0 K, for perfectly ordered crystals, without zero-point energy, spin–orbit coupling, a Hubbard U or long-range dispersion forces."}, "structure": {"origin_choice": 2, "cell": {"a": 4.278, "b": 5.146, "c": 4.579}, "sites": [["Nb", "2a", 0.25, 0.25, 0.151], ["Ni", "2b", 0.25, 0.75, 0.1811], ["Ni", "4e", 0.25, 0.0006, 0.6595]], "relaxed_in": "revPBE", "starting_structure": "a measured one from the Crystallography Open Database", "before_relaxation": {"space_group": "Pmmn", "origin_choice": 2, "cell": {"a": 4.25, "b": 5.11, "c": 4.54}, "sites": [["Nb", "2a", 0.25, 0.25, 0.167], ["Ni", "2b", 0.25, 0.75, 0.167], ["Ni", "4e", 0.25, 0, 0.667]]}}, "values": {"volume_Å3_per_atom": 12.6, "density_g_per_cm3": 8.86, "formation_energy_eV_per_atom": -0.303, "band_gap_eV": 0.0, "magnetic_order": "none"}, "measured": ["Measured at an unlisted temperature: a = 4.250 Å, b = 5.110 Å and c = 4.540 Å (Zhurnal Neorganicheskoi Khimii 3, 1626, 1958; COD 1522733). The relaxed volume is 2.2% larger. In the measured cell, the relaxed fractional coordinates put every atom within 0.08 Å of its measured place."], "notes_on_the_results": {"notes": ["Relaxed NbNi₃: space group Pmmn, 8 atoms in the primitive cell, 12.60 Å³ per atom, 8.86 g/cm³", "Neighbours: Nb has 12 Ni at 2.58 to 2.66 Å [anticuboctahedron]. Ni1 has 8 Ni (2 at 2.54, 4 at 2.60 and 2 at 2.71 Å) and 4 Nb (2 at 2.58 and 2 at 2.62 Å) [anticuboctahedron]. Ni2 has 8 Ni at 2.54 to 2.71 Å and 4 Nb (1 at 2.59, 2 at 2.64 and 1 at 2.66 Å) [anticuboctahedron]. The shortest Nb–Nb distance is 3.62 Å.", "Formation energy: −0.303 eV per atom, from bcc Nb (space group Im-3m) and ferromagnetic fcc Ni (space group Fm-3m).", "Magnetism: no moments. No lower state came from starting with parallel spins.", "Band gap (revPBE): none, so it is a metal. The density of states at the Fermi level, averaged over about 0.1 eV, is 0.70 per eV per atom."]}, "run_times": {"this_calculation": ["revPBE single point, 5 runs (8 atoms): from 5 s (300 k-points, light settings) to 12 s (300 k-points, spin-polarised, light settings) on 4 vCPUs, summing to 43 s.", "revPBE relaxation (8 atoms, 420 k-points, 6 steps): 26 s on 4 vCPUs (Intel Xeon).", "revPBE single point with band energies (8 atoms, 448 k-points, bands at 360 k-points): 15 s on 4 vCPUs (AMD EPYC).", "Together these used 5.6 vCPU-minutes."]}}